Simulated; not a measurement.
{"formula": "V2MnFeIr2Al2", "space_group": "P-4m2", "property": "plasma frequency and Fermi velocity", "method": {"name": "r²SCAN", "program": "The DFT code and BoltzTraP2 26.3.1", "known_error": "In our tests on 28 metals, its plasma frequencies missed the measured ones by 13% in the median and were mostly too high, most of all in the magnets Fe and FeSn, at 1.7 and 2.6 times the measured."}, "notes": ["BoltzTraP2 interpolated the bands from 648 irreducible k-points. The sums over the Fermi surface are at 300 K, without spin–orbit coupling. The plasma frequency is Drude's, unscreened. All electrons are taken to have one mean free path λ, which isn't calculated. Correlations that make electrons heavier are left out.", "These are the figures of the magnetic order that is given, and can change much with that order.", "The remaining notes are on the crystal's structure and ground state.", "r²SCAN puts the magnetic metals Cr, Fe and Co too low in energy beside many of their compounds, so one that has been made can seem unstable, most of all where that element is among its competing phases.", "r²SCAN can give a metal moments that are too large, or that the real one lacks, and can choose the wrong order."], "structure": {"cell": {"a": 4.173, "c": 5.895}, "sites": [["V", "2g", 0, 0.5, 0.2484], ["Mn", "1a", 0, 0, 0], ["Fe", "1c", 0.5, 0.5, 0.5], ["Ir", "1b", 0.5, 0.5, 0], ["Ir", "1d", 0, 0, 0.5], ["Al", "2g", 0, 0.5, 0.7499]], "relaxed_in": "r²SCAN", "starting_structure": "a calculated one from the Open Quantum Materials Database"}, "values": {"plasma_frequency_eV": 1.67, "rms_fermi_velocity_1e5_m_per_s": 2.45, "resistivity_times_mean_free_path_1e-16_ohm_m2": 45.2, "lowest_plasma_frequency_eV": 1.6, "highest_plasma_frequency_eV": 1.7, "resistivity_times_mean_free_path_along_best_axis_1e-16_ohm_m2": 43.9, "resistivity_times_mean_free_path_along_worst_axis_1e-16_ohm_m2": 48.3}, "ground_state": {"method": "r²SCAN", "program": "dft", "energy_above_hull_meV_per_atom": 49, "magnetic_order": "antiferromagnetic"}, "notes_on_the_results": {"notes": ["The plasma frequency is 1.70 eV in the ab plane and 1.60 along c, with a root mean square of 1.67. On their own k-mesh, these sums have 0.23 states per eV and atom at the Fermi level.", "The resistivity times λ is 43.9 × 10⁻¹⁶ Ω m² in the ab plane and 48.3 along c, with a harmonic mean of 45.2."]}, "run_times": {"this_property": ["r²SCAN single point with band energies, 8 runs (16 atoms, 432 k-points, spin-polarised): from 38 s (bands at 48 k-points) to 91 s (bands at 320 k-points) on 16 vCPUs (AMD EPYC), summing to 9.6 min.", "BoltzTraP2, band interpolation and Boltzmann transport, 4 runs (16 atoms, 14 bands): from 4 s (112 irreducible k-points) to 7 s (648 irreducible k-points) on 4 vCPUs (AMD EPYC), summing to 22 s.", "Together these used 2.6 vCPU-hours."]}}